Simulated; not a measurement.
{"formula": "CeZnPO", "space_group": "R-3m", "property": "electronic permittivity and Born charges", "method": {"name": "HSE06 perturbation theory, with the ions held, on the structure from r²SCAN, in its magnetic order", "program": "dft", "known_error": "In our tests of HSE06 on 15 magnetic insulators, beside four in which it gave no value or didn't finish, the electronic permittivity was typically 6% from the measured one, and no crystal's mean error was much over 10%, except in two compounds of Eu, whose values were 20 and 51% too high."}, "notes": ["The structure's stability wasn't tested in HSE06.", "The remaining notes are on the crystal's structure and ground state.", "r²SCAN leaves the 4f electron of trivalent Ce at the Fermi level, which can make an insulator a metal. A partly filled 4f shell has several states in r²SCAN, and a calculation can end in one that is up to 0.1 eV per atom above the lowest.", "Beside the open 4f shell of trivalent Ce, Eu or Yb, the gap in r²SCAN usually opens at the 4f levels, and was 4 to 8 times too narrow in our tests on five oxides.", "r²SCAN can choose the wrong magnetic order, or give one to a crystal that really has none."], "caution": "Some of these results are doubtful; see the notes after them.", "values": {"electronic_permittivity": null, "refractive_index": null, "principal_refractive_indices": null, "birefringence": null, "reflectance_below_the_gap": null, "electronic_polarisability_Å3_per_formula_unit": null, "electronic_permittivity_tensor": null, "born_charges_e": null}, "structure": {"cell": {"a": 3.99, "c": 31.245}, "sites": [["Ce", "6c", 0, 0, 0.1185], ["Zn", "6c", 0, 0, 0.304], ["P", "6c", 0, 0, 0.3849], ["O", "6c", 0, 0, 0.1949]], "relaxed_in": "r²SCAN", "starting_structure": "a calculated one from the Materials Project"}, "ground_state": {"method": "r²SCAN", "program": "dft", "energy_above_hull_meV_per_atom": 0, "magnetic_order": "antiferromagnetic"}, "notes_on_the_results": {"notes": ["The numbers that follow are only as calculated, and are too unsure to count as results. The response to a field didn't converge with the k-points of our usual mesh, and a run on a finer one gave no result.", "Electronic permittivity ε∞, with the ions held: 7.66 in the plane of a and b and 6.97 along c, with a mean of 7.43. Well below the gap and above the vibrations, the mean gives a refractive index of 2.725, and the birefringence is 0.127, with the lower index for a field along c.", "Born charges in e, as means over directions: Ce +4.67 (principal values +4.35, +4.35 and +5.30), Zn +1.70 (principal values +1.29, +1.90 and +1.90), P −2.86, O −3.50 (principal values −3.94, −3.28 and −3.28).", "Where the gap without exact exchange is narrow or closed, as it is here, HSE06's electronic permittivity can be far off."]}, "run_times": {"this_property": ["HSE06 single point (16 atoms, 49 k-points, spin-polarised): 8.1 min on 16 vCPUs (AMD EPYC).", "HSE06 DFPT permittivity and Born charges with their ground state (16 atoms, 49 k-points, spin-polarised): 65 min on 32 vCPUs (AMD EPYC).", "PBEsol+U single point, 5 runs (16 atoms, spin-polarised): from 14 s (25 k-points, light settings) to 41 s (169 k-points) on 4 vCPUs (AMD EPYC), summing to 1.8 min.", "PBEsol+U search for the lowest filling of the orbitals, 2 runs (16 atoms, 16 k-points, spin-polarised, light settings): 9 s to 4.5 min each on 4 vCPUs (AMD EPYC).", "PBEsol+U single point with band energies, 2 runs (16 atoms, 169 k-points, spin-polarised): 18 s (bands at 25 k-points) and 19 s (bands at 41 k-points) on 16 vCPUs (AMD EPYC).", "PBEsol+U single point with band energies (16 atoms, 169 k-points, bands at 6 k-points, spin-polarised): 39 s on 4 vCPUs (AMD EPYC).", "HSE06 DFPT permittivity and Born charges with their ground state, unfinished (16 atoms, 169 k-points, spin-polarised): 10 h on 32 vCPUs (AMD EPYC).", "Together these used 357 vCPU-hours."]}}